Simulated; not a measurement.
{"material": "amorphous Si₀.₉Al₀.₁O₁.₉₅ on monolayer WS₂", "family": "amorphous insulators on monolayer channels", "design": {"channel": "WS2", "host": "Si", "guest": "Al", "share": 0.1, "nitrogen": 0}, "what": "one cell of amorphous Si₀.₉Al₀.₁O₁.₉₅", "formula": "Al4O78Si36", "method": "Quenched from the melt with the learned potential PET-MAD, which also gave the vibrations, and relaxed with its cell in r²SCAN (our DFT code). The gap with vibrations is from one snapshot, so its difference from the gap at rest is noisy. A gap is at Γ. It passes over one filled level for every 20 anions, and up to as many empty ones that are spread over fewer than ten atoms. The optical permittivity is from r²SCAN in VASP.", "check_against_measurements": {"summary": "This method failed its check, against 20 barriers for holes by photoemission on MoS₂ and WS₂ of one or more layers. A change of insulator was 1.31 eV off (root mean square), where 0.5 was allowed and predicting no change gives 1.28. The values were 1.0 eV off, and the worst, one each of TiO₂ and ZnO, 2.5 eV. Three changes of channel on silica were 0.95 eV off, against 0.57. Six conduction edges by internal photoemission were from 0.4 eV too low to 1.4 eV too high. These figures are from before hydrogen was tethered to the anions in the melt. The channel's gap, which the barrier for electrons subtracts, is unchecked, as are the density, the permittivity and the bonds.", "properties": {}}, "caveats": ["By our own rule, a cell is partly crystallised if its cations' strongest Bragg peak is over half a perfect crystal's. Glassy ones have 0.15 to 0.4 of it, and some lie between.", "The hybrid's gaps of these glasses can miss those of real films by about 2 eV either way. Silica's is 9.9 eV against a measured 8.9 (Afanas'ev and Stesmans, 2000)."], "quench_ps": 13.8, "partly_crystallised": false, "density_g_cm3": 2.26, "optical_permittivity_zz": 2.158, "gap_ev": {"r2scan": 5.411, "hse06": 6.537, "dielectric_dependent_pbe0": 9.549, "dielectric_dependent_pbe0_with_vibrations": 9.176}, "cations": {"Al": {"anions_around": 4.25, "median_bond_angstrom": 1.764}, "Si": {"anions_around": 4.028, "median_bond_angstrom": 1.618}}, "largest_force_left_ev_angstrom": 0.017, "structure_from_learned_potential": {"lattice_angstrom": [[11.996, 0.0, 0.0], [0.0, 11.996, 0.0], [0.0, 0.0, 11.996]], "sites_fractional": [["O", 0.8943, 0.8304, 0.9916], ["O", 0.3084, 0.0173, 0.0833], ["O", 0.4651, 0.2391, 0.8858], ["O", 0.2418, 0.6738, 0.4816], ["O", 0.9047, 0.0997, 0.3207], ["O", 0.4471, 0.407, 0.0243], ["O", 0.7464, 0.651, 0.0314], ["Si", 0.1387, 0.2584, 0.7454], ["O", 0.5644, 0.9141, 0.6361], ["O", 0.4535, 0.0109, 0.4771], ["O", 0.3358, 0.496, 0.6903], ["O", 0.4249, 0.8404, 0.7772], ["O", 0.5365, 0.4412, 0.6064], ["O", 0.3416, 0.7348, 0.0544], ["Si", 0.4777, 0.7347, 0.0529], ["O", 0.5171, 0.6584, 0.1571], ["Si", 0.439, 0.7113, 0.8138], ["Si", 0.2539, 0.7396, 0.9516], ["O", 0.0949, 0.1615, 0.4217], ["O", 0.1461, 0.6593, 0.9728], ["O", 0.232, 0.9464, 0.4465], ["Si", 0.2134, 0.4582, 0.6527], ["Si", 0.4284, 0.3552, 0.1474], ["Si", 0.8829, 0.5738, 0.7658], ["Si", 0.6194, 0.1645, 0.1485], ["O", 0.7225, 0.945, 0.9795], ["Si", 0.5904, 0.9641, 0.9906], ["O", 0.9873, 0.9804, 0.4961], ["O", 0.5618, 0.9826, 0.8591], ["Si", 0.8518, 0.9594, 0.0085], ["Si", 0.0038, 0.3516, 0.0661], ["Si", 0.0517, 0.5697, 0.9447], ["O", 0.8058, 0.5288, 0.4442], ["O", 0.9222, 0.0411, 0.9267], ["O", 0.8348, 0.6863, 0.8279], ["O", 0.2997, 0.3193, 0.1414], ["Al", 0.1753, 0.8657, 0.3321], ["O", 0.2255, 0.3751, 0.5507], ["O", 0.9414, 0.6175, 0.0162], ["O", 0.6445, 0.3739, 0.9627], ["Si", 0.9567, 0.279, 0.5829], ["O", 0.8995, 0.1795, 0.5165], ["Si", 0.786, 0.3395, 0.7699], ["O", 0.0072, 0.5643, 0.8192], ["O", 0.7291, 0.2245, 0.0918], ["Al", 0.197, 0.2584, 0.4683], ["O", 0.0237, 0.5952, 0.4588], ["O", 0.0482, 0.2036, 0.8276], ["O", 0.8909, 0.5733, 0.6338], ["Si", 0.497, 0.9483, 0.7479], ["Si", 0.1905, 0.2898, 0.2172], ["Si", 0.758, 0.3123, 0.9982], ["Al", 0.829, 0.5471, 0.0936], ["O", 0.7431, 0.7107, 0.3329], ["O", 0.9888, 0.2252, 0.0278], ["O", 0.4443, 0.4569, 0.2321], ["O", 0.7873, 0.9176, 0.3078], ["Si", 0.4664, 0.506, 0.7029], ["O", 0.4263, 0.7965, 0.4931], ["O", 0.135, 0.0625, 0.9628], ["Si", 0.9866, 0.8456, 0.4827], ["Si", 0.8085, 0.0366, 0.2528], ["O", 0.0579, 0.7739, 0.5772], ["O", 0.5671, 0.0757, 0.0616], ["O", 0.6255, 0.5355, 0.3092], ["O", 0.9655, 0.3947, 0.5148], ["Si", 0.3221, 0.0382, 0.4224], ["Si", 0.3854, 0.1679, 0.7962], ["O", 0.5123, 0.6926, 0.9269], ["O", 0.4358, 0.0646, 0.7026], ["O", 0.8307, 0.5356, 0.2319], ["O", 0.6676, 0.3064, 0.716], ["O", 0.6858, 0.0999, 0.248], ["Si", 0.5618, 0.3098, 0.631], ["O", 0.2591, 0.2023, 0.7578], ["Si", 0.5036, 0.5729, 0.2642], ["O", 0.1537, 0.3915, 0.7577], ["Si", 0.2379, 0.0485, 0.1944], ["O", 0.2233, 0.319, 0.3402], ["O", 0.4318, 0.6258, 0.3642], ["Si", 0.5139, 0.3624, 0.9187], ["O", 0.2276, 0.8708, 0.9305], ["O", 0.886, 0.3071, 0.6913], ["O", 0.081, 0.2362, 0.6231], ["O", 0.0727, 0.3556, 0.1801], ["O", 0.8078, 0.2668, 0.883], ["Si", 0.7547, 0.8261, 0.3984], ["O", 0.5292, 0.8613, 0.0536], ["O", 0.5692, 0.2218, 0.5302], ["Si", 0.2556, 0.0017, 0.9609], ["O", 0.344, 0.0615, 0.8797], ["Si", 0.119, 0.6581, 0.5358], ["O", 0.1523, 0.9515, 0.2202], ["O", 0.6325, 0.8633, 0.4435], ["O", 0.5039, 0.4492, 0.8191], ["O", 0.8604, 0.3987, 0.0544], ["O", 0.8609, 0.0116, 0.1307], ["O", 0.0653, 0.4434, 0.9885], ["O", 0.4931, 0.6383, 0.7144], ["Si", 0.9774, 0.101, 0.4356], ["Si", 0.0236, 0.1302, 0.9366], ["Si", 0.3469, 0.7207, 0.409], ["Si", 0.8438, 0.7106, 0.9607], ["O", 0.8531, 0.8124, 0.4902], ["Al", 0.449, 0.1452, 0.5683], ["O", 0.4434, 0.2557, 0.6828], ["O", 0.2939, 0.785, 0.306], ["O", 0.315, 0.1559, 0.4976], ["O", 0.8007, 0.4711, 0.8028], ["O", 0.3108, 0.6805, 0.8437], ["O", 0.5218, 0.2558, 0.1734], ["Si", 0.9226, 0.5232, 0.5108], ["Si", 0.7514, 0.5773, 0.3309], ["O", 0.1667, 0.1621, 0.1826], ["O", 0.1406, 0.5707, 0.6366], ["Si", 0.5204, 0.8894, 0.51], ["O", 0.3337, 0.0674, 0.292], ["O", 0.0465, 0.8116, 0.3683]]}, "structure_after_r2scan": {"lattice_angstrom": [[11.727, -0.039, -0.367], [-0.039, 11.812, -0.096], [-0.367, -0.096, 12.57]], "sites_fractional": [["O", 0.8982, 0.8265, 0.9821], ["O", 0.3188, 0.0335, 0.0866], ["O", 0.4697, 0.2418, 0.8811], ["O", 0.2547, 0.6514, 0.4738], ["O", 0.9111, 0.0935, 0.3124], ["O", 0.4406, 0.4032, 0.0176], ["O", 0.7421, 0.6553, 0.025], ["Si", 0.1221, 0.2525, 0.7481], ["O", 0.5543, 0.9048, 0.645], ["O", 0.4532, 0.0093, 0.4874], ["O", 0.3274, 0.4695, 0.7124], ["O", 0.4057, 0.8393, 0.7765], ["O", 0.5276, 0.442, 0.6258], ["O", 0.3463, 0.7381, 0.0572], ["Si", 0.4841, 0.7368, 0.0512], ["O", 0.5279, 0.6611, 0.1525], ["Si", 0.4228, 0.7121, 0.8204], ["Si", 0.2507, 0.7468, 0.9599], ["O", 0.0916, 0.1807, 0.4209], ["O", 0.1412, 0.67, 0.9852], ["O", 0.2322, 0.9483, 0.428], ["Si", 0.2026, 0.452, 0.6555], ["Si", 0.4316, 0.3541, 0.1361], ["Si", 0.8858, 0.5766, 0.7599], ["Si", 0.628, 0.166, 0.1342], ["O", 0.725, 0.9463, 0.9766], ["Si", 0.5913, 0.9654, 0.9834], ["O", 0.0018, 0.9869, 0.4863], ["O", 0.5589, 0.9744, 0.8562], ["Si", 0.8572, 0.9546, 0.0117], ["Si", 0.0117, 0.3614, 0.0676], ["Si", 0.0517, 0.5742, 0.946], ["O", 0.8101, 0.5272, 0.4368], ["O", 0.9232, 0.0439, 0.9408], ["O", 0.824, 0.6794, 0.8253], ["O", 0.3034, 0.3069, 0.1384], ["Al", 0.175, 0.862, 0.318], ["O", 0.2092, 0.3735, 0.5519], ["O", 0.9368, 0.6136, 0.0087], ["O", 0.6487, 0.3806, 0.9726], ["Si", 0.9376, 0.2649, 0.589], ["O", 0.889, 0.1791, 0.4978], ["Si", 0.7851, 0.328, 0.7724], ["O", 0.0126, 0.5755, 0.8216], ["O", 0.742, 0.2215, 0.0842], ["Al", 0.2063, 0.2684, 0.4556], ["O", 0.0264, 0.5831, 0.4667], ["O", 0.0373, 0.2091, 0.8354], ["O", 0.891, 0.5895, 0.6333], ["Si", 0.4865, 0.9418, 0.7485], ["Si", 0.2001, 0.291, 0.2179], ["Si", 0.7658, 0.3158, 0.0002], ["Al", 0.8297, 0.5592, 0.0976], ["O", 0.7195, 0.7107, 0.3503], ["O", 0.9943, 0.2332, 0.0305], ["O", 0.4397, 0.4619, 0.2143], ["O", 0.7771, 0.9144, 0.3091], ["Si", 0.458, 0.5033, 0.7187], ["O", 0.4334, 0.789, 0.4856], ["O", 0.1423, 0.0776, 0.9668], ["Si", 0.9997, 0.8503, 0.4685], ["Si", 0.8115, 0.0251, 0.2464], ["O", 0.0827, 0.7785, 0.5541], ["O", 0.5677, 0.083, 0.0443], ["O", 0.634, 0.5229, 0.2909], ["O", 0.9483, 0.3937, 0.5487], ["Si", 0.3272, 0.0402, 0.4165], ["Si", 0.38, 0.168, 0.7986], ["O", 0.5067, 0.6966, 0.9278], ["O", 0.4229, 0.0597, 0.7066], ["O", 0.8383, 0.5662, 0.2314], ["O", 0.652, 0.3037, 0.742], ["O", 0.6912, 0.0955, 0.2296], ["Si", 0.552, 0.3085, 0.648], ["O", 0.2485, 0.2036, 0.7665], ["Si", 0.5102, 0.5735, 0.2521], ["O", 0.1285, 0.3896, 0.745], ["Si", 0.2476, 0.0484, 0.1931], ["O", 0.241, 0.3252, 0.336], ["O", 0.4463, 0.6244, 0.3521], ["Si", 0.5159, 0.3663, 0.9215], ["O", 0.2296, 0.8801, 0.94], ["O", 0.8538, 0.2646, 0.6855], ["O", 0.0592, 0.214, 0.6351], ["O", 0.085, 0.3661, 0.1787], ["O", 0.8142, 0.2745, 0.8897], ["Si", 0.7527, 0.831, 0.404], ["O", 0.5358, 0.8656, 0.0514], ["O", 0.5644, 0.2198, 0.5518], ["Si", 0.2626, 0.0129, 0.967], ["O", 0.3472, 0.0648, 0.8843], ["Si", 0.1329, 0.6522, 0.5299], ["O", 0.1672, 0.9416, 0.2047], ["O", 0.6425, 0.8782, 0.4634], ["O", 0.5097, 0.4603, 0.8321], ["O", 0.8668, 0.4069, 0.0623], ["O", 0.8668, 0.988, 0.1358], ["O", 0.0711, 0.4468, 0.9877], ["O", 0.4704, 0.6394, 0.7229], ["Si", 0.9787, 0.1072, 0.4283], ["Si", 0.0237, 0.138, 0.9415], ["Si", 0.3529, 0.7076, 0.4024], ["Si", 0.838, 0.7067, 0.9524], ["O", 0.8655, 0.8152, 0.4827], ["Al", 0.442, 0.1406, 0.5795], ["O", 0.4307, 0.2522, 0.6876], ["O", 0.2873, 0.7692, 0.3064], ["O", 0.3166, 0.1586, 0.4903], ["O", 0.8158, 0.4616, 0.7835], ["O", 0.2955, 0.6822, 0.8548], ["O", 0.5342, 0.2612, 0.1621], ["Si", 0.9195, 0.524, 0.5207], ["Si", 0.755, 0.5814, 0.3282], ["O", 0.167, 0.1594, 0.1952], ["O", 0.153, 0.5785, 0.6372], ["Si", 0.5233, 0.8873, 0.5179], ["O", 0.3461, 0.0661, 0.2934], ["O", 0.0419, 0.8167, 0.3533]]}, "run_times": ["r²SCAN and HSE06 on the channel in our DFT code, 2 runs (3 to 12 atoms): 22 to 28 s each on 16 vCPUs (AMD EPYC, Intel Xeon).", "melt, quench and vibrations of the glass with PET-MAD, 6 runs (118 atoms): 2,426 to 2,746 s each on 4 vCPUs (AMD EPYC).", "r²SCAN relaxation of the glass in our DFT code, 6 runs (118 atoms): 82 to 181 s each on 16 vCPUs (AMD EPYC, Intel Xeon).", "levels of the glass in our DFT code, once with HSE06 and twice with dielectric-dependent PBE0, 6 runs (118 atoms): 219 to 574 s each on 16 vCPUs (AMD EPYC, Intel Xeon).", "melt and quench of the film with PET-MAD, 16 runs (139 atoms): 1,039 to 2,662 s each on 4 vCPUs (AMD EPYC, Intel Xeon).", "relaxation of the sheet on the film with PET-MAD and D3, 16 runs (175 atoms): 372 to 1,192 s each on 4 vCPUs (AMD EPYC).", "r²SCAN+rVV10 relaxation of the stack in our DFT code, 16 runs (175 atoms): 63 to 124 s each on 16 vCPUs (AMD EPYC, Intel Xeon)."]}